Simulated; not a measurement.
{"formula": "KNaScF5", "space_group": "C2/c", "property": "refractive index and optical absorption", "method": {"name": "r²SCAN by independent particles, moved to HSE06's gap, without excitons, local fields, phonons or spin–orbit coupling", "program": "dft", "known_error": "In our tests on 54 crystals with direct gaps over 1.2 eV, it missed the refractive index measured below the gap by 3% on average, while Abbe numbers were about a quarter too high, and absorption near the edge was often only half the measured."}, "notes": ["The onsets rest on HSE06's gap, which is too narrow in such halides, and leave out excitons, which lower a real edge and so take back part of that error. In our tests on five, that gap lay from 1.5 eV under the measured edge of absorption to 0.3 above it.", "The remaining notes are on the crystal's structure and ground state.", "The gap of a halide in r²SCAN is typically 25 to 35% too narrow, by our tests."], "structure": {"cell": {"a": 6.914, "b": 10.233, "c": 7.826, "beta": 108.87}, "sites": [["K", "4e", 0, 0.3339, 0.25], ["Na", "4e", 0, 0.6796, 0.25], ["Sc", "4a", 0, 0, 0], ["F", "4e", 0, 0.0597, 0.25], ["F", "8f", 0.0909, 0.1822, 0.5826], ["F", "8f", 0.2054, 0.4512, 0.9391]], "relaxed_in": "r²SCAN", "starting_structure": "a calculated one from the Alexandria database"}, "values": {"refractive_index_at_long_wavelengths": 1.39, "electronic_permittivity": 1.93, "refractive_index_at_589_nm": 1.39, "refractive_index_at_589_nm_by_polarisation": {"along c": 1.38, "along b": 1.4, "perpendicular to the bc plane": 1.41}, "birefringence_at_long_wavelengths": 0.025, "birefringence_at_589_nm": 0.027, "abbe_number": 82, "onset_of_direct_absorption_at_1_per_μm_eV": 8.99, "onset_above_band_gap_eV": 0.22, "onset_of_direct_absorption_at_10_per_μm_eV": 9.2, "direct_absorption_at_589_nm_per_μm": 0, "efficiency_of_an_ideal_solar_cell_0.5_μm_thick_by_direct_absorption_percent": 0.0}, "ground_state": {"method": "r²SCAN", "program": "dft", "energy_above_hull_meV_per_atom": 45, "magnetic_order": "none"}, "notes_on_the_results": {"notes": ["Every transition is moved up by 1.40 eV, which makes the least direct gap 8.78 eV, as in HSE06. That is also its band gap, to within 0.02 eV.", "The transition across r²SCAN's least direct gap, at Γ, is forbidden or nearly so: its Kane energy 2|p|²/m is under 0.01 eV. The first transition at that point whose mean Kane energy is 1 eV or more lies 0.19 eV higher.", "Some polarisation reaches 1 per μm at 8.96 eV, and at 9.12 eV all of them do, a spread of 0.15 eV. The first polarisation lies at 6° from a and the last nearly perpendicular to the ab plane, 86° apart.", "Up to 16 eV, the mean ε₂, smoothed by 0.1 eV, has peaks of 2.7 at 9.7 eV, 2.3 at 12.4 eV and 1.0 at 14.4 eV."]}, "run_times": {"this_property": ["HSE06 single point with band energies (16 atoms, 3×3×3 k-mesh, bands at 7 k-points): 24 s on 16 vCPUs (Intel Xeon).", "r²SCAN single point with independent-particle optics (16 atoms, 63 k-points, 136 bands, k·p interpolation between the k-points): 3.0 min on 4 vCPUs (Intel Xeon).", "r²SCAN single point with independent-particle optics (16 atoms, 63 k-points, 1 k-point for the optics, 50 empty bands): 36 s on 4 vCPUs (Intel Xeon).", "Together these used 21 vCPU-minutes."]}}